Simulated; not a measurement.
{"formula": "Ag3SbO4", "space_group": "P4_122", "property": "Seebeck coefficient against doping and temperature", "of": {"carriers": "electrons"}, "method": {"name": "Boltzmann equation at a constant relaxation time, on r²SCAN's bands with spin–orbit coupling", "program": "The DFT code and BoltzTraP2 26.3.1", "known_error": "In our tests on 18 doped crystals with gaps under 1 eV in r²SCAN, it missed 76 measured coefficients by 24 μV/K in the median, and nine in ten by under 100. Our checks add no k-points between the lines that a note describes, so a value can occasionally be off by several times what they show, above all where many bands cross near an edge, as in a supercell."}, "notes": ["The undoped values hang on the gap, and the coefficient above all on the assumption that electrons and holes have the same relaxation time.", "Each mass is that of one parabolic band with as many electrons and the same conductivity or Seebeck coefficient. Those are of the electrons alone, and count the undoped crystal's own among them.", "The values without an axis are for grains of all orientations side by side.", "While one sign of carrier conducts, the coefficient depends on how the relaxation time changes with energy, and not on its length. The second set of values has scattering in proportion to the density of states, which in doped crystals missed measurements by more, nearly always falling short, and sometimes had the wrong sign.", "The highest power factor is sought among the dopings of 10¹⁷ to 10²¹ per cm³ that give the coefficient the carriers' own sign, and leave the Fermi level within 0.5 eV of the gap.", "Doping only moves the Fermi level in the static crystal's bands, which is crude at 10²¹ per cm³. Phonon drag and polarons are left out, and whether the crystal can be so doped or so heated isn't calculated.", "The remaining notes are on the crystal's structure and ground state.", "r²SCAN puts Cu's and Ag's filled d levels too high, so such a compound's gap is typically 0.8 to 1.5 eV too narrow, and can close."], "caution": "Some of these results are doubtful; see the notes after them.", "values": {"net_doping_per_cm3": [1e+18, 1e+19, 1e+20, 1e+21], "seebeck_coefficient_microvolt_per_K": {"300 K": [-348, -188, -56, null], "600 K": [-195, -200, -104, null], "900 K": [-161, -163, -134, null]}, "seebeck_coefficient_with_scattering_by_density_of_states_microvolt_per_K": {"300 K": [-320, null, -34, null], "600 K": [-214, -186, -70, null], "900 K": [-162, -155, -97, null]}, "seebeck_coefficient_by_axis_microvolt_per_K": {"a": {"300 K": [-346, -190, -57, null], "600 K": [-185, -197, -107, null], "900 K": [-156, -159, -136, null]}, "c": {"300 K": [-352, null, null, null], "600 K": [-212, -206, -100, null], "900 K": [-170, -169, -131, null]}}, "conductivity_over_relaxation_time_1e18_per_ohm_m_s": {"300 K": [0.08, 0.69, 6.5, null], "600 K": [0.83, 1.1, 6.4, null], "900 K": [2.8, 3.0, 6.8, null]}, "conductivity_over_relaxation_time_by_axis_1e18_per_ohm_m_s": {"a": {"300 K": [0.072, 0.63, 6.1, null], "600 K": [0.78, 1.1, 6.1, null], "900 K": [2.7, 2.9, 6.5, null]}, "c": {"300 K": [0.094, 0.82, 7.3, null], "600 K": [0.93, 1.3, 7.1, null], "900 K": [3.1, 3.3, 7.4, null]}}, "undoped_seebeck_coefficient_microvolt_per_K": {"300 K": -322, "600 K": -193, "900 K": -161}, "undoped_seebeck_coefficient_with_scattering_by_density_of_states_microvolt_per_K": {"300 K": -407, "600 K": -217, "900 K": -163}, "undoped_seebeck_coefficient_by_axis_microvolt_per_K": {"a": {"300 K": -294, "600 K": -182, "900 K": -156}, "c": {"300 K": -367, "600 K": -211, "900 K": -170}}, "undoped_conductivity_over_relaxation_time_1e18_per_ohm_m_s": {"300 K": 0.03, "600 K": 0.8, "900 K": 2.8}, "undoped_conductivity_over_relaxation_time_by_axis_1e18_per_ohm_m_s": {"a": {"300 K": 0.028, "600 K": 0.76, "900 K": 2.7}, "c": {"300 K": 0.035, "600 K": 0.9, "900 K": 3.0}}, "undoped_carriers_of_each_sign_per_cm3": {"300 K": 3.9e+17, "600 K": 1.1e+19, "900 K": 4e+19}, "fermi_level_above_the_conduction_band_bottom_eV": {"300 K": [-0.04, 0.03, 0.19, null], "600 K": [-0.01, 0.01, 0.17, null], "900 K": [0.04, 0.05, 0.16, null]}, "conductivity_mass_in_electron_masses": {"300 K": [0.4, 0.41, 0.43, null], "600 K": [0.42, 0.42, 0.44, null], "900 K": [0.44, 0.44, 0.45, null]}, "seebeck_mass_in_electron_masses": {"300 K": [0.4, 0.4, 0.41, null], "600 K": [0.4, 0.4, 0.41, null], "900 K": [0.41, 0.41, 0.41, null]}, "highest_power_factor_over_relaxation_time_1e10_W_per_m_K2_s": {"300 K": 2.6, "600 K": 7.2, "900 K": 13}, "doping_at_that_power_factor_per_cm3": {"300 K": 2e+19, "600 K": 7e+19, "900 K": 1e+20}, "seebeck_coefficient_at_that_power_factor_microvolt_per_K": {"300 K": -134, "600 K": -126, "900 K": -116}, "gap_of_these_bands_eV": 0.23}, "structure": {"cell": {"a": 7.15, "c": 8.735}, "sites": [["Ag", "4a", 0, 0.1804, 0], ["Ag", "4a", 0, 0.7374, 0], ["Ag", "4b", 0.5, 0.7992, 0], ["Sb", "4b", 0.5, 0.2791, 0], ["O", "8d", 0.0866, 0.3047, 0.7337], ["O", "8d", 0.3042, 0.4842, 0.9799]], "relaxed_in": "r²SCAN", "starting_structure": "a calculated one from the Materials Project"}, "ground_state": {"method": "r²SCAN", "program": "dft", "energy_above_hull_meV_per_atom": 6, "magnetic_order": "none"}, "notes_on_the_results": {"notes": ["The undoped crystal's own electrons and holes change the coefficient by 10 μV/K or more up to 10¹⁸ per cm³ at 300 K, up to 10¹⁹ at 600 K and up to 10¹⁹ at 900 K, and the second set's often at heavier doping and lower temperature too. Those values hang on the gap, and on giving electrons and holes the same relaxation time. r²SCAN usually makes a gap too narrow. HSE06 gives these bands a gap of 1.04 eV.", "The bands have a gap of 0.23 eV, against a gap of 0.25 eV without spin–orbit coupling.", "Within 0.3 eV of their bottom, the conduction bands have minima at Γ (one valley).", "The sums count the calculated bands' states within 1.2 eV of the band edges, with BoltzTraP2's limit on the Fermi function's argument (fd._FD_XMAX) set to 60. For the second set, our script finds the mean squared velocity at each energy in bins of 0.005 meV, on up to eight randomly shifted k-meshes.", "BoltzTraP2 interpolated the bands from 220 k-points that symmetry leaves distinct, and misses further points near the edges by about 3 meV. The crystal's lattice planes lie up to 8.7 Å apart, so each k-point near a band edge was put on a line of 12 across the zone, at right angles to those planes. As a check, the sums were repeated with lines of half as many, and with a Fourier series that is smoother from one line to the next, and on a coarser mesh of the interpolated bands, each time with other random shifts. That changes the given tables of Seebeck coefficients and conductivities by 5% or less, with a coefficient's size taken as at least 86 μV/K and at most 500. Any that it changes by over 5%, or doesn't give, is null, as is an axis's coefficient wherever its conductivity is. So is any mass or power factor that rests on one, or itself changes by over 10%, or whose best doping isn't settled.", "A Seebeck coefficient is also null where the Fermi level would lie over 0.5 eV beyond the gap, which wasn't calculated."]}, "run_times": {"this_property": ["r²SCAN+SOC single point with band energies, 3 runs (32 atoms, 48 k-points): from 65 s (bands at 16 k-points) to 2.8 min (bands at 88 k-points) on 16 vCPUs (AMD EPYC), summing to 5.2 min.", "r²SCAN+SOC single point with band energies, 2 runs (32 atoms, 48 k-points, bands at 72 k-points): 4.4 to 4.7 min each on 16 vCPUs (Intel Xeon).", "BoltzTraP2, band interpolation and Boltzmann transport, 4 runs (32 atoms, 34 bands): from 11 s (142 irreducible k-points) to 43 s (220 irreducible k-points) on 4 vCPUs (AMD EPYC), summing to 83 s.", "BoltzTraP2, band interpolation and search for valleys (32 atoms, 34 bands, 82 irreducible k-points): 2 s on 4 vCPUs (AMD EPYC).", "Together these used 3.9 vCPU-hours."]}}